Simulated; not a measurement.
{"formula": "Ba7TeSe5", "space_group": "Cmcm", "property": "surface energy and work function", "of": {"face": "(0 0 1)", "terminations": ["Ba, with Se at 0.91 Å, Ba at 1.94 Å and Se at 2.82 Å beneath it as cut", "BaTe, with Ba at 2.07 Å beneath it as cut"]}, "method": {"name": "r²SCAN+rVV10 on a slab", "program": "dft", "known_error": "In our r²SCAN tests on four faces of Fe and Ni, work functions were 0.25 to 1.0 eV too low, and Fe's mean surface energy matched measurement; other magnets' are untested."}, "notes": ["The slab was started in the crystal's magnetic order, and no other was tried at the face.", "The surface stress is rough: in our test on one face of a metal, it went from 0.8 to 1.9 N/m with the mesh and the thickness.", "The slab's two sides differ, so its energy and stress are their means, and any pair of numbers is in the order of the terminations.", "The slab is bare and stoichiometric. A learned potential (PET-OMat) chose its cut and starting positions, from which r²SCAN+rVV10 relaxed it, with its middle held. A reconstruction may have been missed, and no other thickness was tried.", "The values leave out spin–orbit coupling.", "The remaining notes are on the crystal's structure and ground state.", "r²SCAN+rVV10 can give a metal moments that are too large, or that the real one lacks, and can choose the wrong order."], "caution": "The crystal's structure or ground state is in some doubt; see the notes after the results.", "structure": {"cell": {"a": 4.688, "b": 15.395, "c": 27.68}, "sites": [["Ba", "4c", 0, 0.4659, 0.25], ["Ba", "8f", 0, 0.0897, 0.6051], ["Ba", "8f", 0, 0.1771, 0.1753], ["Ba", "8f", 0, 0.3632, 0.5347], ["Te", "4c", 0, 0.7955, 0.25], ["Se", "4a", 0, 0, 0], ["Se", "8f", 0, 0.273, 0.0734], ["Se", "8f", 0, 0.456, 0.6424]], "relaxed_in": "r²SCAN+rVV10", "starting_structure": "a calculated one from the Alexandria database", "slab": {"atoms": 26, "thickness_A": 27.7, "surface_cell": {"a": 4.69, "b": 8.05, "gamma": 73.1}}}, "values": {"mean_surface_energy_J_per_m2": 0.43, "work_function_eV": [2.3, 2.32], "mean_tensile_surface_stress_averaged_over_directions_N_per_m": -0.1, "outer_atoms_move_out_from_slab_middle_A": [{"Ba": -0.02}, {"Ba": 0.04, "Te": -0.67}]}, "ground_state": {"method": "r²SCAN+rVV10", "program": "dft", "energy_above_hull_meV_per_atom": 38, "magnetic_order": "ferromagnetic", "kind_of_order_is_decided_in_this_method": false}, "notes_on_the_results": {"notes": ["The cut breaks 5.5 Ba–Te (3.62 Å) and 2.8 Ba–Se (3.21 Å) bonds per nm², besides 2.8 Ba–Te (4.38 Å) contacts, for the two new faces together.", "Another cut of this face gives 0.42 J/m².", "The remaining notes are on the crystal's structure and ground state.", "The magnetic order is undecided, since a rougher run with opposed spins, which are slight within the atomic spheres, ended near or below parallel spins and wasn't followed up."]}, "run_times": {"this_property": ["The learned potential PET-OMat, first guess at the structure, which DFT may not use (26 atoms): 8 s on 4 vCPUs (Intel Xeon).", "The learned potential PET-OMat, screening and relaxations of candidate slabs, 3 runs (at most 96 atoms): from 63 s (1 face) to 5.3 min (13 faces) on 16 vCPUs, summing to 7.6 min.", "r²SCAN+rVV10 relaxation in a fixed cell, 4 runs (spin-polarised, cell with vacuum): from 2.6 min (26 atoms, 64 k-points, 5 steps) to 7.4 min (52 atoms, 24 k-points, 5 steps) on 16 vCPUs, summing to 21 min.", "r²SCAN+rVV10 relaxation in a fixed cell, 2 runs (spin-polarised, cell with vacuum): 9.4 min (78 atoms, 8 k-points, 5 steps) and 13 min (52 atoms, 16 k-points, 6 steps) on 32 vCPUs (Intel Xeon).", "r²SCAN+rVV10 single point, 10 runs (spin-polarised): from 83 s (26 atoms, 252 k-points) to 9.0 min (52 atoms, 24 k-points, cell with vacuum) on 16 vCPUs, summing to 45 min.", "Together these used 31 vCPU-hours.", "These runs were for 6 cuts of its faces together."]}}